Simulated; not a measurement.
{"formula": "Ra4PbO5", "space_group": "I4", "property": "relaxed structure and formation energy", "method": {"name": "r²SCAN", "program": "our DFT code", "known_error": "On oxides and halides in our tests, it missed measured formation enthalpies by 0.07 eV per atom and volumes by 1% on average."}, "notes": ["The values with spin–orbit coupling rest on a further run, with no atom moved. All the others leave it out. In our tests on six compounds, our DFT code and VASP differed by 0.01 eV per atom on average in the coupling's effect on the formation energy.", "The hull is built from a list of measured and predicted phases of these elements, in the same method. Most of those were relaxed by a learned potential and then loosely by DFT, which in a few left the potential's cell as it was.", "Without spin–orbit coupling, which lowers free atoms of Tl, Pb, Bi and Po, the cohesive energy is too high.", "A label such as O1 counts that element's sites, in the structure's order.", "The formation energy is relative to bcc Ra, fcc Pb and O₂ molecules.", "Our list of phases has no other structure of this formula, so none was compared.", "Nearly all the compounds of Ra from which the hull is built are copies of like elements' compounds, so a missing competing phase is likelier than usual.", "Radium has no stable isotope, so this crystal is radioactive.", "The gap in r²SCAN is typically 20 to 30% too narrow, by our tests."], "caution": "Some of these results are doubtful; see the notes after them.", "values": {"formation_energy_eV_per_atom": -2.277, "energy_above_hull_meV_per_atom": 32, "cohesive_energy_eV_per_atom": 4.57, "band_gap_eV": 2.85, "gap_is_direct": false, "least_direct_gap_eV": 3.09, "density_g_per_cm3": 8.84, "volume_Å3_per_atom": 22.38, "magnetic_order": "none", "formation_energy_with_spin_orbit_eV_per_atom": -2.259, "band_gap_with_spin_orbit_eV": 2.84, "least_direct_gap_with_spin_orbit_eV": 2.95, "dimensions_of_bonding": 3, "is_polar": true, "nearest_neighbours_Å": {"Pb–O": 2.14, "Ra–O": 2.76}, "neighbours": {"Ra": "6 O at 2.76 to 2.89 Å [RaO₆ octahedron, angles 75 to 104°]", "Pb": "5 O (1 at 2.14 and 4 at 2.75 Å) [PbO₅ square pyramid]", "O1": "1 Pb at 2.14 Å and 4 Ra at 2.86 Å", "O2": "1 Pb at 2.75 Å and 5 Ra at 2.76 to 2.89 Å"}, "shortest_distances_of_other_pairs_Å": {"Ra–Pb": 3.92, "Ra–Ra": 3.92}, "lowest_mixture_of_other_formulas": [{"formula": "Ra3PbO4", "space_group": "C2/m", "share_of_atoms": 0.8, "formation_energy_eV_per_atom": -2.255, "structure_is_by_analogy": true}, {"formula": "RaO", "space_group": "Fm-3m", "share_of_atoms": 0.2, "formation_energy_eV_per_atom": -2.527, "structure_is_by_analogy": true}], "energy_above_that_mixture_meV_per_atom": 32}, "structure": {"cell": {"a": 8.811, "c": 5.767}, "sites": [["Ra", "8c", 0.1047, 0.2969, 0], ["Pb", "2a", 0, 0, 0.4949], ["O", "2a", 0, 0, 0.1241], ["O", "8c", 0.0941, 0.2979, 0.4991]], "relaxed_in": "r²SCAN", "before_relaxation": {"source": "a guess, made by putting other elements into another crystal's structure, with its cell estimated from like compounds, by learned potentials and a fit to DFT's volumes", "space_group": "I4", "cell": {"a": 8.646, "c": 6.261}, "sites": [["Ra", "8c", 0.1089, 0.2945, 0], ["Pb", "2a", 0, 0, 0.4576], ["O", "2a", 0, 0, 0.1014], ["O", "8c", 0.0941, 0.3014, 0.4148]]}}, "notes_on_the_results": {"notes": ["DFT reaches this structure both by itself and after a learned potential has taken the relaxation's first steps. No distortion of lower symmetry was looked for, except any that an order of spins or orbitals brings, so the crystal may be unstable against one.", "The crystal's relaxation moved far from the starting structure.", "Through its 6 O, Ra shares edges with 9 Ra and 2 Pb, and corners with 5 Ra (Ra–O–Ra 151 to 179°) and 2 Pb. Through its 5 O, Pb shares edges with 8 Ra, and corners with 8 Ra.", "No moments survive from a start with parallel spins.", "The band gap is indirect, from the zone-boundary point k = (0.5, 0, 0.5) to the zone-boundary point k = (0.5, 0.5, 0). The least direct gap lies at the zone-boundary point k = (0.5, 0.5, 0). Here k is in the reciprocal axes of the conventional cell."]}, "run_times": {"relaxation_and_ground_state": ["The learned potential PET-MAD, first guess at the structure, which DFT may not use (10 atoms): 16 s on 4 vCPUs (AMD EPYC).", "Our DFT code, r²SCAN single point, 4 runs (10 atoms): from 10 s (32 k-points) to 66 s (45 k-points, spin-polarised) on 4 vCPUs (Intel Xeon), summing to 2.8 min.", "Our DFT code, r²SCAN relaxation, 4 runs (10 atoms): from 23 s (32 k-points, 2 steps) to 3.0 min (45 k-points, 15 steps) on 4 vCPUs (Intel Xeon), summing to 5.9 min.", "Our DFT code, r²SCAN single point with band energies, 2 runs (10 atoms, 45 k-points): 22 s (bands at 17 k-points) and 37 s (bands at 44 k-points) on 4 vCPUs (Intel Xeon).", "Our DFT code, r²SCAN+SOC single point with band energies (10 atoms, 32 k-points, bands at 9 k-points): 19 s on 16 vCPUs (AMD EPYC).", "Together these used 45 vCPU-minutes."]}}